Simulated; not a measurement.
{"formula": "Rb3CrV2O8", "space_group": "P-3m1", "property": "magnetic ground state among collinear orders", "method": {"name": "r²SCAN+U (U = 1 eV on Cr and 1 eV on V)", "program": "dft", "known_error": "On oxides and halides with a U in our tests, it told rightly whether a magnet has a net moment or is an antiferromagnet in 158 of 184, missed measured ordered moments by 0.3 μB on average, and gave an order to 10 of 11 that really have none. Its competing phases and elements may have used any of our builds. Put on one zero, their energies agreed within 0.13 meV per atom in nine of ten, but about one magnetic run in fifty ended in another state."}, "notes": ["The moments are spins alone, and a site's is that within a sphere whose radius is about 0.4 of its atom's shortest bond.", "In our tests on oxides, the gap in r²SCAN with a U missed measured ones by 0.5 eV on average, and was about as often too wide as too narrow.", "The nearest spins form triangles, whose three spins can't all be opposed. So a non-collinear order, which this search leaves out, may be lower."], "caution": "Some of these results are doubtful; see the notes after them.", "structure": {"cell": {"a": 5.694, "c": 7.784}, "sites": [["Rb", "1a", 0, 0, 0], ["Rb", "2d", "1/3", "2/3", 0.2811], ["Cr", "1b", 0, 0, 0.5], ["V", "2d", "1/3", "2/3", 0.716], ["O", "2d", "1/3", "2/3", 0.929], ["O", "6i", 0.1664, 0.8336, 0.6465]], "relaxed_in": "r²SCAN+U (U = 1 eV on Cr and 1 eV on V)", "starting_structure": "a calculated one from the Alexandria database"}, "values": {"magnetic_order": "antiferromagnetic", "kind_of_order_is_decided_in_this_method": true, "net_moment_μB_per_formula_unit": 0.0, "site_moments_μB": {"Cr": [2.41, -2.41]}, "list_of_orders": [{"order": "the ground state's order (spins opposed in 2/3 of the Cr–Cr pairs at 5.69 Å and all at 7.78 Å)", "energy_meV_per_magnetic_atom": -4.1}, {"order": "spins opposed in 2/3 of the Cr–Cr pairs at 5.69 Å and none at 7.78 Å", "energy_meV_per_magnetic_atom": -4.1}, {"order": "spins opposed in none of the Cr–Cr pairs at 5.69 Å and all at 7.78 Å", "energy_meV_per_magnetic_atom": 0.0}, {"order": "parallel spins", "energy_meV_per_magnetic_atom": 0}]}, "ground_state": {"method": "r²SCAN+U", "program": "dft", "energy_above_hull_meV_per_atom": 14}, "notes_on_the_results": {"notes": ["By their coarse meshes of k-points, the list's energies can be several meV off.", "Spins are opposed in 2/3 of the Cr–Cr pairs at 5.69 Å and in all at 7.78 Å. The spins form alternating (011) layers, 4.2 Å apart.", "This is the lowest state found from five collinear starts. The list's distances and energies, per Cr, are from rougher runs with fewer k-points, on the structure relaxed from parallel spins. With the full k-points, and relaxed only where that promised a gain, this state lies 4.1 meV per Cr below parallel spins. Relaxing this order promised next to no gain, so its structure is the one to which the parallel start relaxed. The list leaves out the state without moments, which lies at +2941."]}}